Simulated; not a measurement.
{"formula": "Ca3MgRh8", "space_group": "R3m", "property": "optical response and colour of a metal", "method": {"name": "r²SCAN", "program": "dft", "known_error": "In our tests on 21 metals, its reflectance near 633 nm missed the measured one by 4 percentage points in the median, but by 19 to 28 in copper, TiN and AuAl₂, and in an earlier test by 38 in VN."}, "notes": ["The spectrum is that of independent particles, without local fields or spin–orbit coupling. The free electrons' damping isn't calculated, but taken as 0.1 eV. The transitions between bands are smeared by 0.1 eV, and their lifetimes, which would smooth peaks and dips, are left out.", "A reflectance is a flat surface's at normal incidence, and the colour is that of its mirror reflection in daylight. They and ε are means over polarisations. The film is free-standing and has that mean ε, and the sunlight is AM1.5G. The sphere is far smaller than the wavelength, and a value for a range is a mean over photon energy.", "The lowest plasmon is taken as the first energy at which ε₁ rises through zero with an ε₂ under 2, or under 5 if that zero is sharp. The strongest peak of energy loss can lie far higher. Over 8 eV ε₁ often grazes zero, so the plasmon can be many eV wide, and another zero could have counted. Its energy hasn't been tested against measurement."], "caution": "The crystal's structure or ground state is in some doubt; see the notes after the results.", "structure": {"cell": {"a": 5.264, "c": 25.736}, "sites": [["Ca", "3a", 0, 0, 0], ["Ca", "3a", 0, 0, 0.1263], ["Ca", "3a", 0, 0, 0.5026], ["Mg", "3a", 0, 0, 0.6266], ["Rh", "3a", 0, 0, 0.3135], ["Rh", "3a", 0, 0, 0.8136], ["Rh", "9b", 0.1656, 0.8344, 0.8986], ["Rh", "9b", 0.1681, 0.8319, 0.3953]], "relaxed_in": "r²SCAN", "starting_structure": "a calculated one from the Alexandria database"}, "values": {"unscreened_plasma_energy_of_free_electrons_eV": 4.46, "least_unscreened_plasma_energy_over_polarisations_eV": 4.28, "polarisation_of_plasmon_and_onset": "none, as they are those of the mean ε", "lowest_plasmon_eV": 9.83, "interband_onset_eV": null, "reflectance_percent": {"450 nm": 63, "550 nm": 67, "633 nm": 75, "650 nm": 76}, "permittivity_at_633_nm": {"ε1": -19, "ε2": 18}, "interband_ε2": {"0.5 eV": 69, "0.75 eV": 51, "1 eV": 55, "1.25 eV": 63, "1.5 eV": 44, "2 eV": 17, "3 eV": 11, "5 eV": 5.3}, "plasmonic_quality_−ε1/ε2_at_633_nm": 1.0, "colour_CIELAB": {"L*": 86, "a*": 3, "b*": 5, "C*": 5}, "sunlight_absorbed_by_an_opaque_piece_percent": 29, "daylight_through_a_10_nm_film_percent": 24, "width_of_hyperbolic_range_eV": 0.0, "absorption_of_a_small_sphere_in_water_um2_per_um3": {"400 to 700 nm": 16, "700 to 1350 nm": 2.6}, "mean_interband_ε2_from_800_to_2500_nm": 55}, "ground_state": {"method": "r²SCAN", "program": "dft", "energy_above_hull_meV_per_atom": 30, "magnetic_order": "none", "kind_of_order_is_decided_in_this_method": false}, "notes_on_the_results": {"notes": ["The free electrons' plasma energy is 4.46 eV (4.5 across c and 4.3 along c). The mean ε₁ first rises through zero at 1.11 eV, but with an ε₂ of 56 that is too damped to count as a plasmon. The lowest zero that is sharp, or has little loss, is the plasmon at 9.83 eV.", "The mean ε₂ of the transitions between bands is already over 1 at 0.3 eV, the lowest energy that is looked at, so no onset is given. A clear window, in which it stays under 1 just above the plasmon, is looked for only where the plasmon lies under 5 eV.", "The absorption of a small sphere of it in water has no strong, clear peak between 0.5 and 5 eV, but rises to 98 μm² per μm³ by 5 eV. The sphere's plasmon needs ε₁ near −3.5 and a small ε₂.", "From 1.10 eV to 1.18 eV, ε₁ is negative for one polarisation and positive for another. But to count as hyperbolic it has to be larger in size than ε₂ in both, and no such range is 0.05 eV wide. Within that stretch it comes nearest at 1.16 eV, where ε is 0.86 + 58i across c and −1.2 + 61i along c.", "The remaining notes are on the crystal's structure and ground state.", "The magnetic order is undecided, since the lowest states are too close to rank with confidence."]}, "run_times": {"this_property": ["r²SCAN single point with independent-particle optics (12 atoms, 256 k-points, 208 bands, k·p interpolation between the k-points): 2.8 min on 4 vCPUs (AMD EPYC)."]}}